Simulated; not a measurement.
{"material": "Au₂Bi on GaN(000-1)", "family": "contacts to nitride semiconductors", "design": {"semiconductor": "GaN", "face": "(000-1)", "contact": "Au2Bi"}, "name": "Au₂Bi on GaN(000-1)", "semiconductor": "GaN", "semiconductor_face": "(000-1)", "contact": "Au2Bi", "contact_structure": "relaxed from COD 9013900", "contact_space_group": "Fd-3m", "spin": "none, so any magnetic order is left out", "terminating_element": null, "segregated_element": null, "method": "Periodic cells of alternating semiconductor and contact, each with two interfaces and its own orientation of the contact, which takes the strain. The learned potential PET-MAD chose each cell's endings and arrangement. Our DFT code then relaxed all but the semiconductor's middle in r²SCAN (PAW, 480 eV). A barrier joins r²SCAN's Fermi level to the bulk's HSE06 band edges through the electrostatic potential in that middle, with spin–orbit coupling in the valence edge. It is the named face's, and the interface energy is the mean of that face's and the opposite one's. The interface energy is against the bulk semiconductor and the strained contact, whose strain energy is the learned potential's, at the chemical potentials given, which are in the middle of any range that is left free, and against the pure element for any added atoms. That with no reservoir has each cell at the potentials that favour it least, of those that the two crystals allow. A relaxation has settled once its forces are under 0.12 eV/Å and the next step promises under 0.03 eV, or once they are under 0.35 eV/Å and two steps have gained under 0.03 eV.", "check_against_measurements": {"summary": "This method failed its comparison with measurements on such contacts. Against published electron barriers of 13 contacts on GaN and AlN, it was 1.16 eV off (root mean square), though studies of n-type and p-type layers differ by more than that among themselves. Within one study, the difference between two contacts was 1.00 eV off, which is worse than the 0.42 eV of predicting none. AlGaN₂, BN, most compounds and interface energies are unchecked. That comparison came before the search was made to favour stoichiometric faces, and a rerun of most of its cases was still worse than predicting none. The calculated gaps of GaN and AlN are 3.15 and 5.61 eV, against a measured 3.43 (Liu et al., MRS Proceedings) and 6.02 (Physical Review B 82, 075208, 2010). So these values are this method's, and aren't known to be a real contact's.", "properties": {}}, "notes": ["with one cell, the barrier is that of the arrangement found, and another search could give a different one", "on this polar face the barrier is rough, as the potential's slope in the semiconductor's middle is followed in a straight line to the face", "every interface is clean and at 0 K; the search lets the outer 3 to 4 Å of each crystal mix, which for a reactive metal can take up most or all of the contact, as that may be only 11 Å thick", "the search is short and can miss the lowest arrangement, and the barriers have no image lowering or band bending", "the k-mesh is shifted to leave out the zone's centre, so states at a band's very edge aren't sampled; a negative barrier means that the Fermi level lies in the band, and its size is rough", "VASP supplied the band edges' small steps from the k-mesh to the true extrema, and the spin–orbit shift", "in choosing the cells, any more or less N than a stoichiometric face has was priced at whichever end of the semiconductor's range of chemical potentials favours it least", "the search could add or remove outer atoms, so the element that meets the contact needn't be the one that usually ends this face"], "electron_barrier_eV": 1.27, "hole_barrier_eV": 1.88, "hse06_band_gap_eV": 3.15, "interface_energy_J_per_m2": 1.07, "interface_energy_with_no_reservoir_J_per_m2": 1.07, "values_are": "means over the cells", "cells_without_a_result": 0, "barrier_standard_error_eV": 0.27, "barrier_standard_error_is": "from the 0.27 eV by which such a contact's cells usually scatter", "chemical_potentials_against_the_elements_eV": {"Ga": -0.65, "N": -0.65, "Au": 0.02, "Bi": 0.02}, "cells": [{"contact_face": "(111)", "contact_strains_percent": [-2.7, -2.7], "area_angstrom2": 26.4, "formula": "Au12Bi6Ga27N27", "electron_barrier_eV": 1.27, "hole_barrier_eV": 1.88, "interface_energy_J_per_m2": 1.07, "rough_electron_barrier_at_the_opposite_face_eV": 0.94, "k_mesh": [6, 6, 1], "largest_force_eV_per_angstrom": 0.081, "relaxation_settled": true, "thickest_mixed_layer_angstrom": 0.0, "contact_atoms": 18, "contact_atoms_over_3.6_angstrom_from_the_semiconductors": 12, "structure_from_the_learned_potential": {"lattice_angstrom": [[4.783, 2.761, 0.0], [-4.783, 2.761, 0.0], [2.323, -0.021, 38.354]], "species": ["Bi", "Au", "Bi", "Au", "Au", "Au", "Ga", "Ga", "Ga", "N", "N", "N", "Ga", "Ga", "Ga", "N", "N", "N", "Ga", "Ga", "Ga", "N", "N", "N", "Ga", "Ga", "Ga", "N", "N", "N", "Ga", "Ga", "Ga", "N", "N", "N", "Ga", "Ga", "Ga", "N", "N", "N", "Ga", "Ga", "Ga", "N", "N", "N", "Ga", "Ga", "Ga", "N", "N", "N", "Ga", "Ga", "Ga", "N", "N", "N", "Au", "Bi", "Bi", "Au", "Au", "Au", "Bi", "Au", "Bi", "Au", "Au", "Au"], "cartesian_positions_angstrom": [[0.046, 3.698, -16.231], [3.023, 3.647, -15.652], [-3.101, 3.671, -14.76], [1.668, 3.446, -13.132], [-0.921, 2.416, -13.15], [-0.527, 5.188, -13.172], [-1.571, 2.749, -10.694], [-0.012, 5.504, -10.698], [1.587, 2.781, -10.704], [1.598, 0.916, -10.125], [-1.592, 0.915, -10.034], [-0.002, 3.679, -10.019], [1.595, 0.917, -8.11], [-1.594, 0.917, -8.074], [-0.0, 3.679, -8.067], [0.007, 0.002, -7.469], [1.595, 2.75, -7.47], [-1.602, 2.76, -7.469], [-1.598, 2.762, -5.502], [0.004, 0.001, -5.502], [1.596, 2.757, -5.502], [-3.189, 3.681, -4.874], [3.19, 3.681, -4.88], [0.0, 3.679, -4.881], [-3.188, 3.682, -2.917], [3.188, 3.682, -2.917], [0.0, 3.682, -2.917], [-1.594, 2.761, -2.277], [0.0, 0.0, -2.277], [1.594, 2.761, -2.277], [-1.594, 2.761, -0.32], [0.0, 0.0, -0.32], [1.594, 2.761, -0.32], [-3.188, 3.682, 0.32], [3.188, 3.682, 0.32], [0.0, 3.682, 0.32], [-3.188, 3.682, 2.277], [3.188, 3.682, 2.277], [0.0, 3.682, 2.277], [-1.594, 2.761, 2.917], [0.0, 0.0, 2.917], [1.594, 2.761, 2.917], [-1.593, 2.765, 4.867], [0.002, 0.002, 4.867], [1.594, 2.764, 4.867], [-3.188, 3.684, 5.508], [3.188, 3.684, 5.502], [0.0, 3.684, 5.512], [-1.594, 0.924, 7.449], [-3.187, 3.686, 7.458], [0.0, 3.686, 7.465], [1.599, 2.764, 8.098], [-0.002, 0.009, 8.097], [-1.597, 2.76, 8.097], [1.614, 2.776, 10.051], [-0.016, 0.018, 10.05], [-1.596, 2.747, 10.052], [-0.001, 3.687, 10.623], [1.596, 0.926, 10.663], [-1.593, 0.926, 10.718], [3.208, 3.687, 12.947], [0.005, 3.69, 12.935], [1.582, 0.929, 12.971], [-1.543, 2.301, 15.446], [3.298, 2.339, 15.476], [0.907, 3.653, 15.981], [0.83, 0.912, 17.098], [-1.13, 3.642, 17.997], [2.483, 3.67, 18.682], [0.132, 5.093, 20.106], [0.172, 2.316, 20.203], [-2.214, 3.661, 20.746]]}, "structure_relaxed_in_r2scan": {"lattice_angstrom": [[4.783, 2.761, 0.0], [-4.783, 2.761, 0.0], [2.364, -0.042, 38.396]], "species": ["Bi", "Au", "Bi", "Au", "Au", "Au", "Ga", "Ga", "Ga", "N", "N", "N", "Ga", "Ga", "Ga", "N", "N", "N", "Ga", "Ga", "Ga", "N", "N", "N", "Ga", "Ga", "Ga", "N", "N", "N", "Ga", "Ga", "Ga", "N", "N", "N", "Ga", "Ga", "Ga", "N", "N", "N", "Ga", "Ga", "Ga", "N", "N", "N", "Ga", "Ga", "Ga", "N", "N", "N", "Ga", "Ga", "Ga", "N", "N", "N", "Au", "Bi", "Bi", "Au", "Au", "Au", "Bi", "Au", "Bi", "Au", "Au", "Au"], "cartesian_positions_angstrom": [[0.131, 3.675, -16.262], [3.07, 3.666, -15.658], [-3.104, 3.645, -14.726], [1.658, 3.447, -13.148], [-0.918, 2.394, -13.129], [-0.546, 5.163, -13.16], [-1.57, 2.75, -10.708], [-0.018, 5.504, -10.709], [1.582, 2.786, -10.728], [1.595, 0.92, -10.132], [-1.596, 0.917, -10.03], [-0.002, 3.682, -10.012], [1.594, 0.921, -8.128], [-1.596, 0.92, -8.084], [-0.001, 3.682, -8.075], [0.008, 0.008, -7.464], [1.594, 2.751, -7.463], [-1.605, 2.765, -7.463], [-1.599, 2.763, -5.506], [0.004, 0.004, -5.506], [1.594, 2.756, -5.506], [-3.189, 3.682, -4.868], [3.188, 3.682, -4.875], [-0.0, 3.682, -4.877], [-3.188, 3.682, -2.917], [3.188, 3.682, -2.917], [0.0, 3.682, -2.917], [-1.594, 2.761, -2.277], [0.0, 0.0, -2.277], [1.594, 2.761, -2.277], [-1.594, 2.761, -0.32], [0.0, 0.0, -0.32], [1.594, 2.761, -0.32], [-3.188, 3.682, 0.32], [3.188, 3.682, 0.32], [0.0, 3.682, 0.32], [-3.188, 3.682, 2.277], [3.188, 3.682, 2.277], [0.0, 3.682, 2.277], [-1.594, 2.761, 2.917], [0.0, 0.0, 2.917], [1.594, 2.761, 2.917], [-1.595, 2.764, 4.868], [-0.001, 0.002, 4.869], [1.592, 2.764, 4.869], [-3.19, 3.684, 5.504], [3.187, 3.685, 5.504], [-0.001, 3.684, 5.51], [-1.597, 0.926, 7.455], [-3.19, 3.686, 7.456], [-0.003, 3.686, 7.465], [1.594, 2.764, 8.094], [-0.002, 0.009, 8.094], [-1.6, 2.765, 8.097], [1.609, 2.775, 10.051], [-0.021, 0.017, 10.05], [-1.601, 2.748, 10.056], [-0.004, 3.688, 10.644], [1.589, 0.927, 10.686], [-1.598, 0.926, 10.688], [3.178, 3.708, 12.932], [0.026, 3.705, 12.946], [1.54, 0.939, 12.97], [-1.51, 2.307, 15.454], [3.333, 2.333, 15.488], [0.939, 3.654, 15.962], [0.889, 0.915, 17.12], [-1.058, 3.634, 18.016], [2.409, 3.664, 18.676], [0.056, 5.1, 20.179], [0.219, 2.321, 20.231], [-2.236, 3.566, 20.686]]}}], "run_times": ["structure search with the learned potential PET-MAD (72 atoms): 262 s on 16 vCPUs (Intel Xeon).", "r²SCAN relaxation in our DFT code (72 atoms): 155 s on 16 vCPUs (Intel Xeon).", "r²SCAN single point in our DFT code (72 atoms): 234 s on 16 vCPUs (AMD EPYC)."]}